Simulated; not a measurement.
{"formula": "NaTlBeI4", "space_group": "P2_1/m", "property": "orbital make-up of the electronic states", "method": {"name": "r²SCAN+rVV10, with Löwdin's projections of the states", "program": "our DFT code", "known_error": "In our tests on 61 crystals, our DFT code and VASP agreed within 0.05 eV on a centre and 1 point on a share nine times in ten, but another choice of orbitals often changes a share by 10 to 60% of itself, and typically moves a centre by 0.1 eV, or by 0.3 for an early metal's d and 0.7 for a metal's p."}, "notes": ["Our DFT code projects the states on free atoms' orbitals, made orthogonal by Löwdin's method, and our own script averages over energy, so counts and shares are approximate.", "A shell's centre is the mean energy of the middle 80% of its filled states, over all its element's atoms, and its marks are the means around their 10% and 90% points. Its count includes its share of the bonds, so a formally empty shell has one too.", "Energies are from the valence-band top, and states are counted down to −17 eV. A shell may have gaps between its marks, so its centre is a mean and needn't be a level. Weight in a distant band can pull a mark far out, and the centre too.", "The shares of the highest filled and the lowest empty state are means over any states that are degenerate with them. Those within 0.3 eV can differ, since a flatter band nearby can outweigh that state.", "The rest of the states lies in shells that aren't named, such as most elements' outer s, or in no orbital, as between the atoms. Most metals' empty p shells aren't projected on, so their neighbours' counts and shares take in part of that weight.", "These states are calculated without spin–orbit coupling, which would split I 5p and Tl 6p.", "The remaining notes are on the crystal's structure and ground state.", "Without spin–orbit coupling, the gap in r²SCAN+rVV10 of a halide of Tl or Pb is typically about 10% too narrow.", "With spin–orbit coupling a gap in r²SCAN+rVV10 is usually too narrow, so it needn't be nearer the real one than the gap without."], "values": {"filled_shells": {"Tl 6s": {"electrons_per_atom": 2.0, "centre_eV": -4.0, "lower_mark_eV": -4.9, "upper_mark_eV": -0.8}, "Tl 6p": {"electrons_per_atom": 0.9, "centre_eV": null, "lower_mark_eV": null, "upper_mark_eV": -0.9}, "I 5p": {"electrons_per_atom": 5.3, "centre_eV": -1.45, "lower_mark_eV": -3.3, "upper_mark_eV": -0.4}}, "shares_within_0.3_eV_of_the_valence_band_top_percent": {"I 5p": 93, "Tl 6s": 5, "the rest": 1}, "shares_within_0.3_eV_of_the_conduction_band_bottom_percent": {"Tl 6p": 60, "I 5p": 4, "the rest": 36}, "shares_of_the_highest_filled_state_percent": {"I 5p": 99, "the rest": 1}, "shares_of_the_lowest_empty_state_percent": {"Tl 6p": 59, "I 5p": 3, "the rest": 38}}, "structure": {"cell": {"a": 7.32, "b": 7.741, "c": 9.07, "beta": 107.69}, "sites": [["Na", "2e", 0.2385, 0.25, 0.0604], ["Tl", "2e", 0.2456, 0.25, 0.5625], ["Be", "2e", 0.7837, 0.25, 0.1886], ["I", "2e", 0.584, 0.25, 0.9233], ["I", "2e", 0.599, 0.25, 0.3695], ["I", "4f", 0.0026, 0.5026, 0.7642]], "relaxed_in": "r²SCAN+rVV10", "starting_structure": "a calculated one from the Alexandria database"}, "ground_state": {"method": "r²SCAN+rVV10", "program": "our DFT code", "energy_above_hull_meV_per_atom": 19, "magnetic_order": "none"}, "notes_on_the_results": {"notes": ["Part of Tl 6p lies far down, among the s bands, which pull its lower mark down to −11.9 eV, and can pull its centre too, which comes out at −3.41 eV, so neither is given as a value."]}, "run_times": {"this_property": ["Our DFT code, r²SCAN+rVV10 single point with density of states (14 atoms, 48 k-points, 392-point k-mesh for the density of states): 70 s on 16 vCPUs (Intel Xeon)."]}}